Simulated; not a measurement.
{"formula": "C16H8S3", "space_group": "Pmn2_1", "property": "spin–orbit splittings at the band edges", "method": {"name": "r²SCAN with spin–orbit coupling", "program": "dft", "known_error": "In our tests on 11 semiconductors with no atom heavier than tellurium, r²SCAN's split-off energies were typically 5% under the measured ones (in Carrier and Wei, arXiv:cond-mat/0403409), while its gaps are usually too narrow, and its spin splittings have had only one test against measurement (Sakano et al., arXiv:1205.3005)."}, "notes": ["The bands, and so the gap, were made self-consistent with spin–orbit coupling, with no atom moved.", "Coordinates of k are in the reciprocal axes of the conventional cell.", "The remaining notes are on the crystal's structure and ground state.", "In a crystal of molecules, the gap in r²SCAN+rVV10 was typically 35 to 45% narrower than by G₀W₀ in our tests."], "values": {"r²SCAN_gap_without_the_coupling_eV": 2.3, "r²SCAN_gap_with_the_coupling_eV": 2.3, "valence_top_at": "Γ", "conduction_bottom_at": "zone-boundary point k = (0.5, 0.5, 0.5)", "valence_spin_splitting_meV": 0, "valence_spin_splitting_coefficient_α_eV_Å": "under 0.05", "conduction_spin_splitting_meV": 0}, "structure": {"cell": {"a": 25.529, "b": 6.027, "c": 3.849}, "sites": [["C", "4b", 0.0283, 0.2242, 0], ["C", "4b", 0.0491, 0.0247, 0.1407], ["C", "4b", 0.0624, 0.3853, 0.8718], ["C", "4b", 0.1021, 0.98, 0.1508], ["C", "4b", 0.1157, 0.3412, 0.8817], ["C", "4b", 0.1363, 0.1394, 0.0157], ["C", "4b", 0.192, 0.1295, 0.9828], ["C", "4b", 0.2125, 0.3139, 0.8327], ["H", "4b", 0.0473, 0.5382, 0.7621], ["H", "4b", 0.1172, 0.8256, 0.2553], ["H", "4b", 0.2155, -0.0103, 0.0662], ["H", "4b", 0.2531, 0.349, 0.7739], ["S", "2a", 0, 0.8444, 0.2809], ["S", "4b", 0.1658, 0.5101, 0.7282]], "relaxed_in": "r²SCAN+rVV10", "starting_structure": "a measured one from the Crystallography Open Database"}, "ground_state": {"method": "r²SCAN+rVV10", "program": "dft", "energy_above_hull_meV_per_atom": 166, "magnetic_order": "none"}, "notes_on_the_results": {"notes": ["Without the coupling, neither edge is a threefold level that lies clear of the other bands, so no split-off energy is given.", "Spins at the valence edge: the band's two branches lie within 1 meV of each other. Near Γ they have no splitting that is linear in k, or one with a coefficient under 0.05 eV Å.", "Spins at the conduction edge: the band's two branches lie within 1 meV of each other. At the zone-boundary point k = (0.5, 0.5, 0.5) the level is fourfold, or nearly, so no one linear coefficient describes it."]}, "run_times": {"this_property": ["r²SCAN single point (54 atoms, 20 k-points): 33 s on 4 vCPUs (Intel Xeon).", "r²SCAN single point (54 atoms, 60 k-points): 34 s on 16 vCPUs (Intel Xeon).", "r²SCAN single point with band energies, 2 runs (54 atoms, 20 k-points): 27 s (bands at 25 k-points) and 34 s (bands at 51 k-points) on 16 vCPUs (Intel Xeon).", "r²SCAN+SOC single point with band energies (54 atoms, 20 k-points, with a search for the band edges over many further k-points): 3.8 min on 16 vCPUs (Intel Xeon).", "Together these used 88 vCPU-minutes."]}}